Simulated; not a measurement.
{"formula": "CaNi2O3(O2)", "space_group": "Pmmn", "property": "electric field gradients and quadrupole couplings", "method": {"name": "r²SCAN+U (U = 2.4 eV on Ni)", "program": "our DFT code", "known_error": "In our tests on 74 crystals, none a known magnet or with a U, 83 quadrupole couplings lay typically 10% from the measured ones, but small ones can be far off, and in four salts with nearly degenerate d orbitals Fe's Mössbauer splittings were mostly 1.6 to 3 times too large."}, "notes": ["The gradients are for atoms at rest. Vzz is the tensor's principal value of largest size. A coupling is the size of eQVzz/h, for the isotope's tabulated quadrupole moment Q (Stone, IAEA, INDC(NDS)-0833, 2021). A site's number counts its element's sites in the structure's order.", "The gradient at Ni is less sure than the known error says. In our repeats of gradients over 0.3 × 10²¹ V/m² that passed our other checks, our DFT code's and VASP's sizes differed by over a quarter at 17 of 48 sites of Ni and 12 of 44 of Ir, against 4% of all others.", "The gradients are those of the magnetic state, whose order, uneven filling of the orbitals or slight distortion can give a site a gradient or an asymmetry that the structure's symmetry forbids. Where it makes a site's atoms differ, the largest is given. An NQR line leaves out the hyperfine field of that order, which would split it.", "The remaining notes are on the crystal's structure and ground state.", "In our tests on oxides, the gap in r²SCAN with a U missed measured ones by 0.5 eV on average, and was about as often too wide as too narrow.", "r²SCAN+U can choose the wrong magnetic order, or give one to a crystal that really has none.", "With a U, an order of the d orbitals can distort a crystal far more than it really does."], "caution": "The crystal's structure or ground state is in some doubt; see the notes after the results.", "structure": {"origin_choice": 2, "cell": {"a": 3.633, "b": 10.411, "c": 5.434}, "sites": [["Ca", "2a", 0.25, 0.25, 0.0583], ["Ni", "4e", 0.25, 0.6002, 0.5134], ["O", "2b", 0.25, 0.75, 0.6811], ["O", "4e", 0.25, 0.068, 0.3955], ["O", "4e", 0.25, 0.6792, 0.1881]], "relaxed_in": "r²SCAN+U (U = 2.4 eV on Ni)", "starting_structure": "a calculated one from the Alexandria database"}, "values": {"sites": {"Ca": {"Vzz_1e21_V_per_m2": 5.32, "asymmetry": 0.75, "isotope": "43Ca", "quadrupole_coupling_size_MHz": 5.24, "highest_NQR_line_MHz": 1.06}, "Ni": {"Vzz_1e21_V_per_m2": 0.97, "asymmetry": 0.16, "isotope": "61Ni", "quadrupole_coupling_size_MHz": 3.78, "highest_NQR_line_MHz": 1.9}, "O1": {"Vzz_1e21_V_per_m2": -11.6, "asymmetry": 0.75, "Vzz_axis": "along a", "isotope": "17O", "quadrupole_coupling_size_MHz": 7.16, "highest_NQR_line_MHz": 1.97}, "O2": {"Vzz_1e21_V_per_m2": -6.78, "asymmetry": 0.61, "Vzz_axis": "at 79° to its shortest bond (to Ni)", "isotope": "17O", "quadrupole_coupling_size_MHz": 4.2, "highest_NQR_line_MHz": 1.18}, "O3": {"Vzz_1e21_V_per_m2": 28.0, "asymmetry": 0.37, "Vzz_axis": "along b (towards a neighbouring O)", "isotope": "17O", "quadrupole_coupling_size_MHz": 17.3, "highest_NQR_line_MHz": 5.07}}}, "ground_state": {"method": "r²SCAN+U", "program": "our DFT code", "energy_above_hull_meV_per_atom": 124, "magnetic_order": "antiferromagnetic"}, "notes_on_the_results": {"notes": ["By Löwdin's projections, O1's p orbital along the axis of Vzz holds 1.84 electrons, and the two across it 1.58 each on average; O2's p orbital along the axis of Vzz holds 1.81 electrons, and the two across it 1.62 each on average; O3's p orbital along the axis of Vzz holds 1.06 electrons, and the two across it 1.80 each on average. These counts move charge from anions to cations, so they compare only between sites with like neighbours, and to about 0.03 electron. In our tests such counts followed large changes of a gradient, but not always those of about 10%.", "The remaining notes are on the crystal's structure and ground state.", "The crystal's relaxation began in space group Cmcm with 16 atoms in the primitive cell, and didn't keep that symmetry.", "The electrons with a U may settle in several states, and this is the lowest that a search found in this cell."]}, "run_times": {"this_property": ["Our DFT code, r²SCAN+U single point with electric field gradients (32 atoms, 96 k-points, spin-polarised): 46 s on 16 vCPUs (AMD EPYC).", "Our DFT code, r²SCAN+U single point (32 atoms, 96 k-points, spin-polarised): 48 s on 16 vCPUs (AMD EPYC).", "Together these used 25 vCPU-minutes."]}}